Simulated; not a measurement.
{"formula": "La3Sb", "space_group": "Pm-3m", "property": "electric field gradients and quadrupole couplings", "method": {"name": "r²SCAN+rVV10", "program": "dft", "known_error": "In our tests on 74 crystals, 83 quadrupole couplings of various elements lay typically 10% from the measured ones, and within 25% four times in five, though small ones can be far off."}, "notes": ["The gradients are for atoms at rest. Vzz is the tensor's principal value of largest size. A coupling is the size of eQVzz/h, for the isotope's tabulated quadrupole moment Q (Stone, IAEA, INDC(NDS)-0833, 2021).", "Spin–orbit coupling is left out, which can move the gradients at and beside Sb. In our tests it moved some heavy elements' by next to nothing, and Bi's in Bi₂Se₃ by over half."], "caution": "The crystal's structure or ground state is in some doubt; see the notes after the results.", "structure": {"cell": {"a": 4.972}, "sites": [["La", "3c", 0, 0.5, 0.5], ["Sb", "1a", 0, 0, 0]], "relaxed_in": "r²SCAN+rVV10", "starting_structure": "a calculated one from the Alexandria database"}, "values": {"sites": {"La": {"Vzz_1e21_V_per_m2": 10.6, "asymmetry": 0.0, "Vzz_axis": "along ⟨100⟩", "isotope": "139La", "quadrupole_coupling_size_MHz": 53.0, "highest_NQR_line_MHz": 11.4}, "Sb": {"Vzz_1e21_V_per_m2": 0.0}}}, "ground_state": {"method": "r²SCAN+rVV10", "program": "dft", "energy_above_hull_meV_per_atom": 73, "magnetic_order": "none"}, "notes_on_the_results": {"notes": ["Among the atoms of La, Vzz lies along 3 different directions.", "The remaining notes are on the crystal's structure and ground state.", "Another structure of this formula, one built by analogy with a form of Y₃Sb, in space group P4_2/n, lies 45 meV per atom below the crystal."]}, "run_times": {"this_property": ["r²SCAN+rVV10 single point with electric field gradients (4 atoms, 8,788 k-points): 11 s on 16 vCPUs (Intel Xeon).", "r²SCAN+rVV10 single point with electric field gradients (4 atoms, 3,456 k-points): 28 s on 4 vCPUs (Intel Xeon).", "Together these used 4.8 vCPU-minutes."]}}